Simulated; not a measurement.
{"formula": "Hg(BF4)Cl", "space_group": "C2/m", "property": "band gap", "method": {"name": "HSE06, without phonons or spin–orbit coupling, but for the values that name the coupling", "program": "dft", "known_error": "In our tests on 150 semiconductors to which it gave 1 to 4 eV, HSE06 missed the measured gap by 0.3 eV on average, and was up to about 1 eV too narrow in ionic ones."}, "notes": ["The change that spin–orbit coupling makes to the gap is from HSE06 made self-consistent with it.", "Coordinates of k are in the reciprocal axes of the conventional cell."], "caution": "The crystal's structure or ground state is in some doubt; see the notes after the results.", "structure": {"cell": {"a": 8.141, "b": 6.999, "c": 9.33, "beta": 122.33}, "sites": [["Hg", "4i", 0.1747, 0, 0.2185], ["B", "4i", 0.2749, 0, 0.6051], ["Cl", "4i", 0.219, 0, 0.9872], ["F", "4i", 0.1199, 0, 0.4281], ["F", "4i", 0.5522, 0, 0.3904], ["F", "8j", 0.2441, 0.3371, 0.32]], "relaxed_in": "r²SCAN+rVV10", "starting_structure": "a calculated one from the Alexandria database"}, "values": {"band_gap_eV": 3.96, "gap_type": "indirect", "valence_top_at": "zone-boundary point k = (1, 0, −1)", "conduction_bottom_at": "Γ", "least_direct_gap_eV": 4.12, "least_direct_gap_at": "Γ", "band_gap_with_spin_orbit_eV": 3.96, "least_direct_gap_with_spin_orbit_eV": 4.11}, "ground_state": {"method": "r²SCAN+rVV10", "program": "dft", "energy_above_hull_meV_per_atom": 7, "band_gap_eV": 2.88, "band_gap_with_spin_orbit_eV": 2.88, "magnetic_order": "none"}, "notes_on_the_results": {"notes": ["The remaining notes are on the crystal's structure and ground state.", "The crystal's relaxation moved far from the starting structure."]}, "run_times": {"this_property": ["HSE06 single point with band energies, 2 runs (14 atoms): 15 s (18 k-points, bands at 1 k-point) and 26 s (48 k-points, bands at 3 k-points) on 16 vCPUs (Intel Xeon).", "HSE06+SOC single point with band energies (14 atoms, 18 k-points, bands at 1 k-point): 2.0 min on 16 vCPUs (Intel Xeon).", "Together these used 43 vCPU-minutes."]}}